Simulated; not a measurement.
{"formula": "Sr2Ge3Si", "space_group": "Fmmm", "property": "Bader charges", "method": {"name": "r²SCAN, with Bader's analysis of the density", "program": "our DFT code", "known_error": "In our tests on over 100 crystals, our DFT code's and VASP's mean charges of an element differed by 0.01 e in the median, and by about 0.3 e at most, in perchlorates, where our DFT code's match a calculation with all the electrons."}, "notes": ["A Bader charge is not an oxidation state: in a salt it's usually smaller, and in an alloy it also counts how the atoms share the space.", "Our own script averages the atoms' charges, and gives any maximum of the density on a bond between two like atoms of a non-metal or metalloid to those atoms.", "Electrons between the atoms, as in an electride, count as an atom's unless the density has a maximum there."], "values": {"mean_charges_e": {"Sr": 1.38, "Ge": -0.76, "Si": -0.49}, "mean_basin_volumes_Å3": {"Sr": 20.1, "Ge": 28.7, "Si": 25.6}}, "structure": {"cell": {"a": 9.147, "b": 9.334, "c": 14.228}, "sites": [["Sr", "8f", 0.25, 0.25, 0.25], ["Sr", "8g", 0.2446, 0, 0], ["Ge", "8i", 0, 0, 0.1652], ["Ge", "16m", 0, 0.2329, 0.4114], ["Si", "8i", 0, 0, 0.3352]], "relaxed_in": "r²SCAN", "starting_structure": "a calculated one from the Alexandria database"}, "ground_state": {"method": "r²SCAN", "program": "our DFT code", "energy_above_hull_meV_per_atom": 85, "magnetic_order": "none"}, "run_times": {"this_property": ["Our DFT code, r²SCAN single point with Bader charges (12 atoms, 288 k-points): 13 s on 16 vCPUs (AMD EPYC)."]}}